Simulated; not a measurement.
{"material": "amorphous SiO₂/largely crystalline HfO₂ with an oxide layer of 50% Dy and 50% Zr, at 10.9×10¹⁴ cations/cm²", "family": "thinner and thicker dipole layers between amorphous silica and largely crystalline hafnia", "design": {"dopant": "Dy", "codopant": "Zr", "share": 50, "cations": 12}, "added_cations_1e14_per_cm2": {"Dy": 5.44, "Zr": 5.44}, "method": "Learned potentials made this structure. NEP89 quenched the two films, and PET-MAD relaxed them, and then, with every mass set to 25 u, melted the middle of the stack at 5000 K, held it at 3200 K for 4.5 ps, cooled it to 1400 K in 9 ps and then to 100 K, and relaxed it. r²SCAN in our DFT code at 500 eV (PAW, Γ point, dipole correction) then relaxed it for up to 12 steps, towards 0.12 eV/Å. Atoms tagged 0 stayed where the potentials put them, and those tagged 2 moved as one body. The undoped stacks' and crystalline oxides' values were calculated beforehand in our DFT code, with the same PAW files. A threshold shift is the vacuum step of a blank, which is the same stack with a layer of HfO₂, less this stack's. The learned potential is poor for open 4f shells, so it melted Y in place of Dy, and only the DFT relaxation tells the two apart. There Dy is trivalent, with its 4f electrons held in the core, so their levels are left out of the gap. The blank's layer has as many cations as this one. What HSE06 adds to the blank is taken from a blank with eight. No cell was tested for whether bonds still join the silica to the hafnia.", "check_against_measurements": "At this dose the method failed its check. With La, Al and Y, mean shifts from the blank were 0.37 V off, where predicting no shift gives 0.29, though the three came out in the measured order. From the stack with no layer, which wasn't the check's zero, they were 0.20 V off. The measured values were interpolated or scaled from other doses, and the other elements and quantities are unchecked at this one. Measured with Dy alone, in other stacks: about −0.25 V from a 1 nm cap, of which an unknown share reached the interface (Van Elshocht et al., Journal of Vacuum Science and Technology B 27, 209, 2009). No measured shift was compared for Zr.", "limits": "There is no silicon channel, gate metal or fixed charge, and the layer was put at the interface by hand. The potentials have no explicit long-range electrostatics. PET-MAD's energies favour large dipoles more than r²SCAN's do, so it probably exaggerates differences between layers. The slab's free faces can set its gap. The melt's height is fixed by an assumed volume for each oxide, which the added thickness mostly repeats.", "note": "This is one small glass. Its step scatters from glass to glass by 0.6 to 1.2 V, depending on the layer, so only the mean of many is a prediction. A state's shares are as our DFT code divides it among the atoms, and another division would give other shares.", "caution": "Some of these results are doubtful; see the notes after them.", "zero_of_the_shifts": "The blank only adds HfO₂ to HfO₂, which should shift nothing, yet its vacuum step lies 0.41 ± 0.05 V from that of the stack with no layer, for an unknown cause. So the zero of these shifts is unsure by about that much, and those from the blank were mostly more negative than the measured ones. This layer's mean shift is negative from the blank and positive from the stack with no layer, so the calculation doesn't show which way it moves a threshold.", "threshold_shift_of_all_cells_V": {"mean": -0.297, "standard_error": 0.068, "cells": 128, "mean_from_the_stack_with_no_layer": 0.113}, "r2SCAN": {"vacuum_step_hafnia_less_silica_eV": -0.787, "slab_gap_eV": 4.122, "highest_filled_state_shares": {"O": 0.94, "Si": 0.0, "Hf": 0.02, "Zr": 0.03, "Dy": 0.01}, "lowest_empty_state_shares": {"O": 0.42, "Si": 0.01, "Hf": 0.04, "Zr": 0.15, "Dy": 0.38}, "threshold_shift_V": -1.151, "largest_force_left_eV_per_angstrom": 0.055, "dopants": {"Dy": {"effective_coordination_number": 5.79, "oxygen_bond_angstrom": 2.29, "share_of_its_oxygens_on_Si": 0.22, "share_of_its_oxygens_on_Hf": 0.44}, "Zr": {"effective_coordination_number": 5.52, "oxygen_bond_angstrom": 2.1, "share_of_its_oxygens_on_Si": 0.18, "share_of_its_oxygens_on_Hf": 0.36}}, "Si_O_Si_bridges": 44, "oxygens_on_one_Si": 8, "O_O_bonds": 0}, "structure_from_the_learned_potentials": {"cell_angstrom": [10.5, 10.5, 31.0], "elements": "O O Si O O O O Si O O O Si O O O Si O Si Si O O O O O O O Si O Si Si O O O Si O O Si O Si O Si O O O O Si O O Si O Si O O O O Si O O Si O O Si Si O O Si Si O Si Si O O O Hf O Hf O Hf Hf Hf Hf Hf O O O O O Hf O O O O O O O Hf O Hf O Hf O Hf O O Hf O Hf O Hf O O O Hf O O O O Hf O O O O O Hf O Hf Hf O O O Hf O Hf O O O O Hf O Hf O O O O Zr O Dy O O O O Dy Dy O Dy O O O O Zr O O O Zr O O Zr O O O O O Zr Dy Zr Dy O", "tags": "011101100111100111110100110110010101000001100110000011000111101100001101111222121222221211121211222122211122121111222122121211211211111122222121111111111111111111111111111111111", "positions_angstrom": [[8.967, 6.445, 8.528], [5.573, 2.714, 16.531], [2.272, 2.358, 11.744], [5.176, 6.489, 10.264], [9.405, 0.626, 8.414], [9.318, 5.476, 13.278], [9.185, 4.887, 10.638], [9.169, 3.607, 6.659], [5.308, 5.463, 5.7], [1.695, 2.796, 13.184], [6.006, 7.033, 15.042], [8.499, 4.746, 12.095], [4.615, 5.994, 12.913], [7.286, 8.563, 8.292], [1.901, 3.538, 7.941], [8.735, 10.062, 13.817], [7.429, 9.907, 10.531], [2.02, 4.304, 9.346], [8.906, 10.455, 9.819], [2.835, 9.465, 10.073], [4.008, 9.13, 7.781], [3.581, 4.744, 9.488], [6.119, 5.39, 8.133], [0.86, 5.498, 9.201], [4.452, 10.45, 11.814], [8.267, 3.16, 12.383], [3.455, 10.267, 8.776], [8.418, 9.213, 15.18], [2.893, 9.913, 11.654], [6.698, 5.622, 6.581], [3.082, 10.198, 5.619], [7.703, 0.684, 13.202], [2.336, 0.606, 7.952], [7.415, 8.637, 11.539], [7.866, 4.524, 6.234], [3.885, 2.434, 11.416], [9.377, 0.523, 6.787], [7.292, 7.122, 6.225], [1.704, 3.716, 6.338], [3.676, 7.601, 5.485], [1.979, 0.696, 6.357], [9.076, 1.144, 10.92], [6.099, 7.995, 12.234], [3.804, 6.419, 7.665], [4.608, 0.813, 9.299], [4.633, 6.262, 14.53], [7.185, 9.246, 18.06], [8.884, 2.026, 6.335], [8.414, 7.812, 9.202], [9.402, 3.874, 8.244], [4.685, 5.792, 8.856], [0.396, 0.261, 6.21], [1.626, 3.301, 10.566], [1.926, 0.741, 11.71], [2.661, 4.949, 5.775], [9.754, 5.168, 9.149], [0.123, 4.007, 5.977], [3.448, 7.327, 14.862], [7.844, 1.682, 11.904], [6.997, 5.479, 12.163], [7.839, 7.366, 10.626], [7.172, 8.71, 6.658], [2.14, 8.202, 14.303], [6.399, 1.766, 11.145], [8.358, 9.813, 6.289], [4.127, 9.036, 6.164], [3.829, 6.07, 6.082], [2.122, 2.226, 5.782], [5.705, 6.43, 11.796], [4.884, 1.247, 10.899], [5.762, 9.239, 5.992], [9.552, 8.948, 9.592], [3.882, 4.469, 18.052], [7.446, 3.385, 20.192], [3.93, 1.841, 21.425], [3.874, 9.496, 23.98], [0.372, 5.615, 25.46], [2.121, 1.659, 25.083], [3.849, 8.539, 20.126], [7.369, 4.252, 23.99], [5.621, 5.962, 21.348], [2.122, 6.912, 25.088], [9.112, 5.662, 23.508], [7.374, 8.06, 25.515], [9.109, 0.411, 23.497], [0.371, 8.057, 25.511], [2.26, 9.978, 19.801], [0.371, 4.249, 23.985], [7.325, 9.8, 21.749], [9.153, 7.384, 19.566], [5.806, 2.174, 19.624], [5.624, 8.382, 23.699], [7.851, 1.221, 17.274], [2.12, 5.661, 23.505], [2.033, 4.775, 19.805], [0.409, 8.675, 20.01], [7.369, 2.807, 25.513], [7.371, 9.498, 23.98], [9.118, 3.136, 23.696], [9.131, 6.119, 21.495], [9.12, 8.382, 23.696], [0.37, 9.497, 23.982], [7.366, 0.365, 25.454], [0.39, 4.58, 21.86], [7.33, 8.638, 20.028], [0.409, 9.834, 21.762], [9.117, 1.661, 25.082], [5.62, 3.135, 23.699], [2.131, 0.765, 21.38], [5.623, 5.664, 23.507], [3.878, 9.798, 21.853], [7.391, 7.118, 21.529], [0.353, 3.385, 20.166], [4.772, 10.215, 16.773], [3.873, 0.362, 25.453], [2.123, 3.132, 23.694], [0.372, 2.805, 25.506], [9.138, 0.749, 21.365], [5.618, 0.412, 23.495], [3.872, 8.056, 25.51], [7.346, 4.56, 21.875], [2.122, 8.382, 23.696], [10.116, 3.217, 15.259], [5.623, 6.911, 25.093], [2.523, 1.611, 15.683], [3.79, 3.277, 19.85], [5.619, 1.658, 25.083], [3.702, 1.852, 18.084], [3.885, 4.53, 21.695], [0.363, 0.364, 25.453], [5.617, 0.736, 21.376], [7.383, 1.85, 21.595], [2.1, 5.98, 21.43], [9.128, 9.928, 19.817], [0.335, 7.15, 21.596], [0.327, 1.85, 21.651], [7.368, 5.615, 25.47], [9.12, 6.912, 25.092], [3.868, 2.804, 25.512], [3.872, 4.248, 23.987], [2.118, 0.409, 23.5], [8.852, 5.626, 15.878], [3.871, 5.614, 25.462], [3.863, 7.08, 21.593], [0.806, 1.672, 14.682], [8.532, 8.786, 12.731], [2.413, 10.292, 17.258], [7.197, 6.574, 17.667], [10.177, 0.234, 13.856], [0.078, 1.041, 16.719], [0.036, 3.843, 18.124], [6.004, 4.784, 17.375], [9.164, 9.872, 17.309], [9.15, 2.197, 19.766], [5.597, 8.227, 17.042], [7.86, 3.908, 18.003], [2.486, 8.799, 12.762], [2.007, 4.612, 16.04], [4.62, 4.937, 15.452], [3.551, 3.167, 16.42], [9.096, 4.824, 19.987], [2.008, 2.263, 19.918], [0.931, 7.083, 14.319], [9.344, 2.634, 17.109], [3.648, 8.01, 17.99], [0.558, 9.094, 18.049], [5.797, 1.071, 17.754], [5.819, 4.7, 19.771], [1.923, 9.41, 15.323], [5.454, 10.034, 19.764], [5.61, 7.474, 19.817], [0.312, 6.37, 17.142], [0.32, 5.36, 15.262], [2.322, 6.119, 17.919], [9.029, 5.803, 18.041], [8.091, 7.0, 14.39], [2.055, 7.367, 19.85]]}, "structure_after_r2SCAN": {"cell_angstrom": [10.5, 10.5, 31.0], "elements": "O O Si O O O O Si O O O Si O O O Si O Si Si O O O O O O O Si O Si Si O O O Si O O Si O Si O Si O O O O Si O O Si O Si O O O O Si O O Si O O Si Si O O Si Si O Si Si O O O Hf O Hf O Hf Hf Hf Hf Hf O O O O O Hf O O O O O O O Hf O Hf O Hf O Hf O O Hf O Hf O Hf O O O Hf O O O O Hf O O O O O Hf O Hf Hf O O O Hf O Hf O O O O Hf O Hf O O O O Zr O Dy O O O O Dy Dy O Dy O O O O Zr O O O Zr O O Zr O O O O O Zr Dy Zr Dy O", "tags": "011101100111100111110100110110010101000001100110000011000111101100001101111222121222221211121211222122211122121111222122121211211211111122222121111111111111111111111111111111111", "positions_angstrom": [[8.967, 6.445, 8.528], [5.631, 3.147, 16.26], [2.367, 2.498, 11.709], [5.087, 6.68, 10.14], [9.405, 0.626, 8.414], [9.02, 5.755, 13.167], [9.148, 4.93, 10.622], [9.169, 3.607, 6.659], [5.308, 5.463, 5.7], [1.886, 3.086, 13.109], [5.846, 7.363, 14.806], [8.308, 4.89, 12.01], [4.396, 6.283, 12.725], [7.286, 8.563, 8.292], [1.901, 3.538, 7.941], [8.681, 10.2, 13.707], [7.415, 9.95, 10.48], [2.028, 4.326, 9.327], [8.899, 10.476, 9.82], [2.788, 9.567, 10.084], [4.008, 9.13, 7.781], [3.596, 4.745, 9.491], [6.119, 5.39, 8.133], [0.86, 5.498, 9.201], [4.478, 10.557, 11.799], [8.191, 3.289, 12.342], [3.455, 10.267, 8.776], [8.351, 9.437, 15.111], [2.921, 10.044, 11.639], [6.698, 5.622, 6.581], [3.082, 10.198, 5.619], [7.625, 0.814, 13.139], [2.336, 0.606, 7.952], [7.392, 8.687, 11.498], [7.866, 4.524, 6.234], [3.953, 2.534, 11.316], [9.377, 0.523, 6.787], [7.292, 7.122, 6.225], [1.704, 3.716, 6.338], [3.676, 7.601, 5.485], [1.979, 0.696, 6.357], [9.066, 1.195, 10.9], [6.028, 8.105, 12.111], [3.804, 6.419, 7.665], [4.608, 0.813, 9.299], [4.493, 6.554, 14.325], [7.204, 9.792, 17.735], [8.884, 2.026, 6.335], [8.414, 7.812, 9.202], [9.402, 3.874, 8.244], [4.685, 5.792, 8.856], [0.396, 0.261, 6.21], [1.624, 3.307, 10.51], [1.979, 0.883, 11.832], [2.661, 4.949, 5.775], [9.754, 5.168, 9.149], [0.123, 4.007, 5.977], [3.248, 7.489, 14.836], [7.834, 1.802, 11.845], [6.741, 5.441, 11.918], [7.841, 7.393, 10.631], [7.172, 8.71, 6.658], [2.014, 8.421, 14.152], [6.433, 1.848, 11.017], [8.358, 9.813, 6.289], [4.127, 9.036, 6.164], [3.829, 6.07, 6.082], [2.122, 2.226, 5.782], [5.591, 6.566, 11.671], [4.924, 1.317, 10.845], [5.762, 9.239, 5.992], [9.543, 8.963, 9.602], [3.914, 4.932, 17.674], [7.475, 3.874, 19.824], [3.945, 2.366, 21.046], [3.918, 10.052, 23.571], [0.417, 6.171, 25.051], [2.166, 2.216, 24.674], [3.907, 9.053, 19.734], [7.414, 4.808, 23.581], [5.677, 6.479, 20.92], [2.167, 7.468, 24.679], [9.157, 6.219, 23.099], [7.419, 8.616, 25.106], [9.154, 0.968, 23.088], [0.416, 8.614, 25.101], [2.3, 10.46, 19.416], [0.416, 4.805, 23.576], [7.361, 10.33, 21.346], [9.15, 7.859, 19.171], [5.833, 2.694, 19.281], [5.669, 8.938, 23.29], [7.894, 1.713, 16.867], [2.165, 6.218, 23.095], [2.012, 5.276, 19.351], [0.475, 9.16, 19.64], [7.414, 3.363, 25.103], [7.416, 10.054, 23.571], [9.163, 3.692, 23.287], [9.17, 6.642, 21.093], [9.166, 8.938, 23.287], [0.415, 10.053, 23.572], [7.411, 0.921, 25.045], [0.452, 5.104, 21.456], [7.411, 9.149, 19.666], [0.462, 10.359, 21.368], [9.162, 2.218, 24.673], [5.665, 3.692, 23.289], [2.163, 1.277, 20.986], [5.668, 6.22, 23.097], [3.92, 10.322, 21.45], [7.414, 7.648, 21.142], [0.375, 3.863, 19.776], [4.869, 10.674, 16.394], [3.918, 0.918, 25.044], [2.168, 3.689, 23.284], [0.417, 3.362, 25.096], [9.176, 1.272, 20.98], [5.664, 0.969, 23.085], [3.917, 8.613, 25.101], [7.387, 5.106, 21.471], [2.167, 8.939, 23.287], [10.277, 3.436, 14.711], [5.668, 7.467, 24.684], [2.615, 1.859, 15.438], [3.794, 3.741, 19.434], [5.664, 2.214, 24.674], [3.766, 2.275, 17.781], [3.914, 5.065, 21.254], [0.408, 0.921, 25.044], [5.64, 1.276, 20.986], [7.404, 2.364, 21.248], [2.156, 6.463, 20.998], [9.192, 10.416, 19.433], [0.38, 7.664, 21.18], [0.378, 2.371, 21.281], [7.413, 6.172, 25.061], [9.165, 7.469, 24.683], [3.913, 3.361, 25.103], [3.916, 4.805, 23.578], [2.163, 0.966, 23.091], [8.956, 5.355, 15.704], [3.916, 6.171, 25.053], [3.943, 7.601, 21.161], [0.897, 1.765, 14.42], [8.458, 8.874, 12.714], [2.538, 10.643, 16.976], [7.46, 7.043, 16.875], [10.121, 0.359, 13.678], [0.062, 1.52, 16.366], [-0.008, 4.246, 17.713], [6.036, 5.206, 17.004], [9.229, 10.369, 17.026], [9.167, 2.686, 19.462], [5.658, 8.708, 16.736], [7.84, 4.327, 17.744], [2.516, 8.872, 12.648], [2.038, 4.924, 15.728], [4.63, 5.17, 15.116], [3.584, 3.505, 16.08], [9.175, 5.301, 19.629], [2.026, 2.744, 19.509], [0.792, 7.345, 14.035], [9.276, 3.183, 16.542], [3.654, 8.575, 17.6], [0.621, 9.506, 17.685], [5.888, 1.48, 17.446], [5.908, 5.258, 19.337], [1.844, 9.727, 15.059], [5.449, 10.575, 19.364], [5.691, 7.983, 19.296], [0.302, 6.754, 16.701], [0.369, 5.51, 14.878], [2.362, 6.62, 17.468], [9.158, 6.14, 17.696], [8.042, 7.191, 14.616], [2.121, 7.844, 19.442]]}, "notes_on_the_results": {"known_limit": "Where our DFT code holds a lanthanide's 4f shell in the core, it uses pslibrary's PAW files with an added f projector. That projector was set by agreement with VASP, so a repeat in VASP isn't wholly independent. "}, "run_times": ["melt and quench of 2 cells with the learned potential PET-MAD, 64 runs (177 atoms): 2,281 to 5,021 s each on 4 vCPUs (AMD EPYC, Intel Xeon).", "r²SCAN relaxation in our DFT code, 128 runs (177 atoms): 111 to 1,542 s each on 16 vCPUs (AMD EPYC, Intel Xeon).", "HSE06 single point in our DFT code, 4 runs (177 atoms): 526 to 774 s each on 16 vCPUs (AMD EPYC)."]}